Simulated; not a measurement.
{"formula": "RbTlRhCl6", "space_group": "P312", "property": "electric field gradients and quadrupole couplings", "method": {"name": "r²SCAN+rVV10", "program": "dft", "known_error": "In our tests on 74 crystals, none a known magnet or with a U, 83 quadrupole couplings lay typically 10% from the measured ones, but small ones can be far off, and in four salts with nearly degenerate d orbitals Fe's Mössbauer splittings were mostly 1.6 to 3 times too large."}, "notes": ["The gradients are for atoms at rest. Vzz is the tensor's principal value of largest size. A coupling is the size of eQVzz/h, for the isotope's tabulated quadrupole moment Q (Stone, IAEA, INDC(NDS)-0833, 2021).", "Spin–orbit coupling is left out, which can move the gradients at and beside Tl. In our tests it moved some heavy elements' by next to nothing, and Bi's in Bi₂Se₃ by over half.", "We haven't compared a gradient at Tl with measurement, so the known error doesn't cover it.", "The gradients are those of the magnetic state, whose order, uneven filling of the orbitals or slight distortion can give a site a gradient or an asymmetry that the structure's symmetry forbids. Where it makes a site's atoms differ, the largest is given. An NQR line leaves out the hyperfine field of that order, which would split it.", "The remaining notes are on the crystal's structure and ground state.", "r²SCAN+rVV10 can choose the wrong magnetic order, or give one to a crystal that really has none."], "caution": "The crystal's structure or ground state is in some doubt; see the notes after the results.", "structure": {"cell": {"a": 6.903, "c": 6.695}, "sites": [["Rb", "1a", 0, 0, 0], ["Tl", "1d", "1/3", "2/3", 0.5], ["Rh", "1f", "2/3", "1/3", 0.5], ["Cl", "6l", 0.3938, 0.0575, 0.705]], "relaxed_in": "r²SCAN+rVV10", "starting_structure": "a calculated one from the Alexandria database"}, "values": {"sites": {"Rb": {"Vzz_1e21_V_per_m2": -1.98, "asymmetry": 0.0, "isotope": "87Rb", "quadrupole_coupling_size_MHz": 6.4, "highest_NQR_line_MHz": 3.2}, "Tl": {"Vzz_1e21_V_per_m2": 11.3, "asymmetry": 0.0}, "Rh": {"Vzz_1e21_V_per_m2": 0.57, "asymmetry": 0.0}, "Cl": {"Vzz_1e21_V_per_m2": 17.5, "asymmetry": 0.68, "Vzz_axis": "towards a neighbouring Rh", "isotope": "35Cl", "quadrupole_coupling_size_MHz": 34.6, "highest_NQR_line_MHz": 18.6}}}, "ground_state": {"method": "r²SCAN+rVV10", "program": "dft", "energy_above_hull_meV_per_atom": 107, "magnetic_order": "antiferromagnetic"}, "notes_on_the_results": {"notes": ["By Löwdin's projections, Cl's p orbital along the axis of Vzz holds 1.61 electrons, and the two across it 1.89 each on average. These counts move charge from anions to cations, so they compare only between sites with like neighbours, and to about 0.03 electron. In our tests such counts followed large changes of a gradient, but not always those of about 10%.", "The remaining notes are on the crystal's structure and ground state.", "In r²SCAN+rVV10, a gap as narrow as this crystal's is often half the real one, or less."]}, "run_times": {"this_property": ["r²SCAN+rVV10 single point with electric field gradients (18 atoms, 75 k-points, spin-polarised): 21 s on 16 vCPUs (Intel Xeon).", "r²SCAN+rVV10 single point (18 atoms, 75 k-points, spin-polarised): 20 s on 16 vCPUs (AMD EPYC).", "Together these used 11 vCPU-minutes."]}}